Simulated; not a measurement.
{"formula": "Ba4Se3", "space_group": "R-3m", "property": "band gap", "method": {"name": "HSE06, without phonons or spin–orbit coupling", "program": "dft", "known_error": "In our tests HSE06 closed several narrow gaps, of up to 0.3 eV, and an optical one of 0.75 eV. A zero can also be false where the real crystal has a lower symmetry."}, "notes": ["The calculation keeps the crystal's symmetry, so it could miss a gap that needs orbitals or charges to order, or atoms to pair."], "structure": {"cell": {"a": 4.648, "c": 46.374}, "sites": [["Ba", "6c", 0, 0, 0.1227], ["Ba", "6c", 0, 0, 0.374], ["Se", "3a", 0, 0, 0], ["Se", "6c", 0, 0, 0.2501]], "relaxed_in": "r²SCAN+rVV10", "starting_structure": "a calculated one from the Alexandria database"}, "values": {"band_gap_eV": 0.0}, "ground_state": {"method": "r²SCAN+rVV10", "program": "dft", "energy_above_hull_meV_per_atom": 45, "band_gap_eV": 0.0, "magnetic_order": "none"}, "run_times": {"this_property": ["HSE06 single point with band energies (7 atoms, 64 k-points, bands at 5 k-points): 25 s on 16 vCPUs (AMD EPYC)."]}}